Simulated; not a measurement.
{"formula": "Rb2Ag2SnTe4", "space_group": "Fmm2", "property": "band gap", "method": {"name": "HSE06, without phonons or spin–orbit coupling, but for the values that name the coupling", "program": "dft", "known_error": "In our tests on 80 compounds of Cu or Ag, HSE06 missed the measured gap by 0.35 eV on average, and was usually too narrow."}, "notes": ["The change that spin–orbit coupling makes to the gap is from HSE06 made self-consistent with it.", "Coordinates of k are in the reciprocal axes of the conventional cell."], "structure": {"cell": {"a": 12.515, "b": 12.537, "c": 7.62}, "sites": [["Rb", "8b", 0.25, 0.25, 0], ["Ag", "8d", 0.1137, 0, 0.092], ["Sn", "4a", 0, 0, 0.5175], ["Te", "8c", 0, 0.1695, 0.2788], ["Te", "8d", 0.1749, 0, 0.7414]], "relaxed_in": "r²SCAN+rVV10", "starting_structure": "a calculated one, made by putting other elements into a structure from the Materials Project or the Crystallography Open Database and relaxing it with the learned potential PET-OMat"}, "values": {"band_gap_eV": 1.11, "gap_type": "direct", "valence_top_at": "zone-boundary point k = (1, 1, 0)", "conduction_bottom_at": "zone-boundary point k = (1, 1, 0)", "least_direct_gap_eV": 1.11, "band_gap_with_spin_orbit_eV": 1.07, "gap_type_with_spin_orbit": "indirect", "least_direct_gap_with_spin_orbit_eV": 1.11}, "ground_state": {"method": "r²SCAN+rVV10", "program": "dft", "energy_above_hull_meV_per_atom": 0, "band_gap_eV": 0.64, "band_gap_with_spin_orbit_eV": 0.66, "magnetic_order": "none"}, "run_times": {"this_property": ["HSE06 single point with band energies, 2 runs (9 atoms): 8 s (3×3×3 k-mesh, bands at 1 k-point) and 22 s (45 k-points, bands at 4 k-points) on 16 vCPUs (AMD EPYC).", "HSE06 single point (9 atoms, 45 k-points): 10 s on 16 vCPUs (AMD EPYC 9R45).", "HSE06+SOC single point with band energies (9 atoms, 3×3×3 k-mesh, bands at 1 k-point): 1.9 min on 32 vCPUs (Intel Xeon).", "Together these used 70 vCPU-minutes."]}}